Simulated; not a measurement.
{"step": "cyclo[CH2CH2CH2CH2CH2CH]* → cyclo[CH2CH2CH2CH2CHCH]* + H*", "face": "Mo₃Si(110)", "about": "Part of a network of reactions for the thermal atomic layer deposition of Mo3Si on itself. The slab was cut from the crystal at rev-vdW-DF2's lattice (a = 4.891 Å), and is 6.7 Å thick, with its lowest 44% of atoms held and Si outermost. In rev-vdW-DF2 it had the lowest surface energy of 15 endings of 5 low-index faces that aren't polar, each in its smallest cell, at chemical potentials midway between those of the film's equilibria with its two neighbouring solids. In rev-vdW-DF2's tests of this slab with Cl, CO and an adatom, a finer k-mesh than the energies' moved an energy of adsorption by up to 0.008 eV (0.5%), a wider cell (where the site was the same) by 0.005 eV (0.3%), and more held layers by 0.05 eV (3.1%), where the percentages are of those energies' mean size.", "method": "Plane-wave PAW DFT in our DFT code. rev-vdW-DF2 made the structures and vibrations, from starts that learned potentials proposed, and r²SCAN+rVV10, optB88-vdW and RPBE are single points on those structures. optB88-vdW is close kin to rev-vdW-DF2, so their agreement shows little, and RPBE has no dispersion, so it binds large fragments too weakly. A star marks what is adsorbed. Each fragment is alone in its cell on a clean face, where a film that grows is crowded and rough. Energies are electronic, with no zero-point energy unless they say so. The slab is Mo48Si24, with its lowest 32 atoms held, in a cell of 1.35 nm² by 25 Å, with a dipole correction. Its k-mesh is 2×2 shifted for structures and 3×3 shifted for energies, which are extrapolated from a Gaussian smearing of 0.2 eV. Each energy had a search for lower electronic states. rev-vdW-DF2's also tested for a magnet, and the other methods have spin only where it found one. Wavenumbers are with the slab held still, so by the reduced mass the stretch of a bond to one of its atoms is too low, by up to about half where that atom is much the lighter. Reactants and products are each at their lowest found, and apart, from runs that aren't among those timed here. Atoms count as bonded within 1.22 times the sum of their covalent radii plus 0.1 Å, and hollows of different stacking aren't told apart.", "search": "The learned potential PET-MAD began 18 scans and 40 guesses with the bonds half made, and refined the lowest, which it also tried at 24 other places. Another learned potential climbed from 32 copies of the lowest tops. DFT tried 4 of the lowest paths, and a lower one may exist. Moves between sites and conformers are taken to be faster than the step. One calculator jumped between all these structures, which is the likely cause of any warning on its trajectory's energy.", "known_errors": ["Against 15 barriers of small molecules on Ru, Rh, Ir and NiAl, derived from measurements (three are those of functionals that match molecular beams, one of them RPBE), the mean absolute error was 0.41 eV (46% of the mean size) in rev-vdW-DF2, 0.50 (55%) in r²SCAN+rVV10, 0.35 (39%) in optB88-vdW and 0.16 (18%) in RPBE. On average rev-vdW-DF2 put the 7 from the gas 0.56 eV (77%) too low, the 5 splittings on the surface 0.29 eV (31%) too low and the 3 recombinations 0.28 eV (22%) too high. In rev-vdW-DF2, 29 differences between them of over 0.2 eV (0.87 on average) were 58% off, and 86% had the right sign. So rev-vdW-DF2 missed our pass mark (0.2 eV and 25%, with differences under 50% off and 85% right in sign). RPBE met it. Trends between faces are barely tested. No measured case had a halogen, a precursor or a large ligand, or was on Mo or a silicide.", "A random 162 steps were searched again on PET-MAD alone, about three times as hard and from another seed. In rev-vdW-DF2 its top was over 0.1 eV lower (about 14% of a typical barrier) in 24, and that much higher in 11. Only 10 of the lower ones were converged saddles that lead to the products, and those were at most 0.5 eV lower.", "As a test of the program alone, VASP made r²SCAN+rVV10 single points on the same structures for 1099 steps of smaller fragments without spin. Its barriers differed from our DFT code's by a mean 0.004 eV (0.6% of their mean size), and by at most 0.03."], "outcome": "The top is a saddle that was converged on DFT's forces, with a negative curvature along its mode. DFT relaxations from its two sides gave the structures before and after it. Those could stop at 0.05 eV/Å, so either may be a shelf and no true minimum.", "top_above_the_reactants_eV": {"rev-vdW-DF2": 1.17, "r²SCAN+rVV10": 1.27, "optB88-vdW": 1.26, "RPBE": 1.2, "range": "0.10 eV, 8% of their mean size (0.10 eV without RPBE)"}, "reaction_energy_eV": {"rev-vdW-DF2": 0.93, "r²SCAN+rVV10": 0.96, "optB88-vdW": 0.95, "RPBE": 0.83, "range": "0.13 eV, 14% of their mean size (0.03 eV without RPBE)", "signs": "agree"}, "rates": {"about": "By transition-state theory, at kT/h over the highest in free energy of the top and the two sides, with no tunnelling, diffusion or count of equivalent paths. Where two fragments meet, a constant is per site, and is to be multiplied by both coverages. The adsorbate's atoms vibrate harmonically on a rigid slab, with imaginary modes and those under 50 cm⁻¹ raised to that, which understates the entropy of what is loosely bound.", "°C": [200, 300, 400], "forward": {"rev-vdW-DF2_zero_point_change_to_the_top_eV": -0.17, "rev-vdW-DF2_prefactor_over_the_top_at_300_°C_per_s": "9.1e+12", "log10_rate_constant_per_s": {"rev-vdW-DF2": [2.3, 4.2, 5.6], "r²SCAN+rVV10": [1.2, 3.4, 4.9], "optB88-vdW": [1.3, 3.4, 4.9], "RPBE": [2.0, 4.0, 5.4], "range": [1.1, 0.8, 0.7], "range_without_RPBE": [1.1, 0.8, 0.7]}}, "backward": {"rev-vdW-DF2_zero_point_change_to_the_top_eV": -0.07, "rev-vdW-DF2_prefactor_over_the_top_at_300_°C_per_s": "8.1e+11", "log10_rate_constant_per_s": {"rev-vdW-DF2": [10.1, 10.5, 10.7], "r²SCAN+rVV10": [9.4, 9.9, 10.2], "optB88-vdW": [9.4, 9.8, 10.2], "RPBE": [8.8, 9.3, 9.7], "range": [1.3, 1.2, 1.0], "range_without_RPBE": [0.7, 0.7, 0.5]}}}, "in_rev-vdW-DF2": {"apart": {"cyclo[CH2CH2CH2CH2CH2CH]*": "C to 1 Si", "cyclo[CH2CH2CH2CH2CHCH]*": "no bond to the slab", "H*": "H to 3 Mo"}, "along_the_path": {"before": {"eV_against_the_top_on_the_structures_mesh": -1.09, "parting_C3–H4_Å": 1.12, "bonded": "C to 1 Si"}, "top": {"eV_against_the_top_on_the_structures_mesh": 0.0, "parting_C3–H4_Å": 1.78, "bonded": "C to 1 Si; C to 1 Mo; H to 1 Mo"}, "after": {"eV_against_the_top_on_the_structures_mesh": -0.18, "parting_C3–H4_Å": 2.32, "bonded": "C to 1 Si; C to 1 Mo; H to 2 Mo"}}, "at_the_top": {"bonds_to_the_slab_Å": {"C1–Si(s)": [1.96], "C3–Mo(s)": [2.38], "H4–Mo(s)": [1.83]}, "own_bonds_Å": {"C1–C3": 1.52, "C3–C6": 1.52, "C6–C9": 1.53, "C9–C12": 1.53, "C1–C15": 1.53, "C12–C15": 1.53}, "bader_charge_e": -0.89, "bader_charges_e": {"C1": -0.55, "C3": -0.2, "C6": 0.05, "C9": 0.05, "C12": 0.05, "C15": 0.04}, "work_function_eV": {"clean": 4.7, "with_it": 4.33}, "d_band_centre_of_the_bonded_atoms_when_clean_eV": -0.28, "largest_move_of_a_slab_atom_Å": 0.2, "wavenumbers_cm-1": "844i 53 55 103 137 195 223 304 328 405 457 502 621 638 769 794 830 858 880 909 953 992 1023 1042 1079 1086 1108 1150 1223 1237 1264 1272 1308 1314 1325 1329 1414 1415 1435 1442 1499 2843 2865 2890 2901 2907 2915 2946 2948 2966 2970", "structure_Å": "C1 0.00 0.00 1.97; H2 0.50 0.92 2.34; C3 1.00 -1.13 1.83; H4 -0.13 -2.07 0.83; H5 1.99 -0.70 1.57; C6 1.14 -2.12 2.98; H7 1.61 -3.05 2.62; H8 1.85 -1.68 3.71; C9 -0.17 -2.42 3.70; H10 0.03 -3.04 4.58; H11 -0.84 -3.01 3.04; C12 -0.88 -1.12 4.09; H13 -0.23 -0.52 4.74; H14 -1.80 -1.34 4.65; C15 -1.23 -0.34 2.82; H16 -1.92 -0.97 2.22; H17 -1.79 0.59 3.04; Si(s) -0.48 0.36 0.11; Mo(s) 1.11 -1.72 -0.47"}}, "run_times": ["a search for a fragment's poses with the learned potential PET-MAD (89 atoms): 555 s on 16 vCPUs (AMD EPYC).", "a search for a step's saddles with the learned potential PET-MAD (89 atoms): 2,489 s on 16 vCPUs (Intel Xeon).", "rev-vdW-DF2 search for a saddle and its ends in our DFT code, with the learned potential PET-MAD choosing the steps, 2 runs (89 atoms): 357 to 970 s each on 16 vCPUs (AMD EPYC, Intel Xeon).", "rev-vdW-DF2 relaxation of a slab in our DFT code (72 atoms): 31 s on 16 vCPUs (AMD EPYC).", "rev-vdW-DF2 single point on a slab in our DFT code, with a search for lower electronic states, 3 runs (72 to 89 atoms): 15 to 626 s each on 16 vCPUs (AMD EPYC).", "r²SCAN+rVV10 single point on a slab in our DFT code, with a search for lower electronic states, 2 runs (72 to 89 atoms): 108 to 155 s each on 16 vCPUs (AMD EPYC).", "optB88-vdW single point on a slab in our DFT code, with a search for lower electronic states, 2 runs (72 to 89 atoms): 43 to 190 s each on 16 vCPUs (AMD EPYC, Intel Xeon).", "RPBE single point on a slab in our DFT code, with a search for lower electronic states, 2 runs (72 to 89 atoms): 35 to 56 s each on 16 vCPUs (AMD EPYC).", "searches for saddles and their ends with a learned potential, and not DFT (89 atoms): 7 s on one shared H100.", "rev-vdW-DF2 force constants of an adsorbate by finite differences in our DFT code, 3 runs (89 atoms): 476 to 2,941 s each on 16 vCPUs (AMD EPYC, Intel Xeon)."]}